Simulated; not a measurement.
{"formula": "NbPt3", "space_group": "P2_1/m", "property": "cell", "units": {"volume": "Å³ per atom", "a": "Å", "b": "Å", "c": "Å", "β": "degrees"}, "notes": ["A calculated cell leaves out zero-point and thermal expansion, unless its method names them.", "The starting structure is a calculated one from the Materials Project, with 16 atoms in the primitive cell.", "A method without structure_from relaxed the crystal itself. Its time sums all of its runs on this crystal, with any search of magnetic orders. A method with structure_from starts from that ground state, whose runs its time leaves out, and so does one with relaxed_again_from, which then relaxes the crystal by its own method. Runs on elements and free atoms, which many crystals share, are mostly left out too. Machines differ, so like runs' times can differ severalfold. K-points are counted before symmetry."], "calculated": {"learned potentials": [{"method": "MACE-MPA-0 (a learned potential that was trained on PBE), at its own relaxed structure and not DFT's", "program": "UPET 0.3.1; MACE 0.3.16; ASE 3.30", "calculation": "a look by learned potentials", "values": {"volume": 16.02}, "vCPU_hours": 0.3, "longest_run": "The learned potentials MACE-MPA-0, PET-MAD, PET-OMat and PET-OMATPES, relaxation in each (16 atoms): 34 s on 4 vCPUs (AMD EPYC)", "time_is_shared_with": ["PET-MAD", "PET-OMATPES", "PET-OMat"]}, {"method": "PET-MAD (a learned potential that was trained on r²SCAN), at its own relaxed structure and not DFT's", "program": "UPET 0.3.1; MACE 0.3.16; ASE 3.30", "calculation": "a look by learned potentials", "values": {"volume": 15.65}, "vCPU_hours": 0.3, "longest_run": "The learned potentials MACE-MPA-0, PET-MAD, PET-OMat and PET-OMATPES, relaxation in each (16 atoms): 34 s on 4 vCPUs (AMD EPYC)", "time_is_shared_with": ["PET-OMATPES", "PET-OMat", "MACE-MPA-0"]}, {"method": "PET-OMat (a learned potential that was trained on PBE), at its own relaxed structure and not DFT's", "program": "UPET 0.3.1; MACE 0.3.16; ASE 3.30", "calculation": "a look by learned potentials", "values": {"volume": 15.96}, "vCPU_hours": 0.3, "longest_run": "The learned potentials MACE-MPA-0, PET-MAD, PET-OMat and PET-OMATPES, relaxation in each (16 atoms): 34 s on 4 vCPUs (AMD EPYC)", "time_is_shared_with": ["PET-MAD", "PET-OMATPES", "MACE-MPA-0"]}, {"method": "PET-OMATPES (a learned potential that was trained on r²SCAN), at its own relaxed structure and not DFT's", "program": "UPET 0.3.1; MACE 0.3.16; ASE 3.30", "calculation": "a look by learned potentials", "values": {"volume": 15.76}, "vCPU_hours": 0.3, "longest_run": "The learned potentials MACE-MPA-0, PET-MAD, PET-OMat and PET-OMATPES, relaxation in each (16 atoms): 34 s on 4 vCPUs (AMD EPYC)", "time_is_shared_with": ["PET-MAD", "PET-OMat", "MACE-MPA-0"]}], "the local density approximation": [{"method": "LDA", "program": "our DFT code", "values": {"volume": 15.11, "a": 4.843, "b": 5.505, "c": 9.229, "β": 100.71}, "vCPU_hours": 0.77, "longest_run": "Our DFT code, LDA single point (32 atoms, 72 k-points, spin-polarised, light settings): 26 s on 16 vCPUs (AMD EPYC)"}], "GGAs": [{"method": "AM05", "program": "VASP 6.6.1", "values": {"volume": 15.28, "a": 4.86, "b": 5.527, "c": 9.261, "β": 100.68}}, {"method": "BLYP", "program": "our DFT code", "values": {"volume": 16.8, "a": 5.017, "b": 5.7, "c": 9.563, "β": 100.66}, "vCPU_hours": 0.92, "longest_run": "Our DFT code, BLYP single point (16 atoms, 360 k-points): 48 s on 16 vCPUs (Intel Xeon)"}, {"method": "PBE", "program": "VASP 6.6.1", "values": {"volume": 15.93, "a": 4.927, "b": 5.605, "c": 9.393, "β": 100.66}}, {"method": "PBE", "program": "our DFT code", "values": {"volume": 15.94, "a": 4.929, "b": 5.604, "c": 9.395, "β": 100.68}, "vCPU_hours": 0.72, "longest_run": "Our DFT code, PBE single point (16 atoms, 120 k-points, spin-polarised, light settings): 26 s on 16 vCPUs (AMD EPYC)"}, {"method": "PBEsol", "program": "our DFT code", "values": {"volume": 15.38, "a": 4.871, "b": 5.538, "c": 9.283, "β": 100.7}, "vCPU_hours": 0.88, "longest_run": "Our DFT code, PBEsol single point with band energies (16 atoms, 192 k-points, bands at 261 k-points): 31 s on 16 vCPUs (Intel Xeon)"}, {"method": "PBEsol", "program": "VASP 6.6.1", "values": {"volume": 15.38, "a": 4.871, "b": 5.538, "c": 9.282, "β": 100.69}}, {"method": "revPBE", "program": "our DFT code", "values": {"volume": 16.11, "a": 4.946, "b": 5.625, "c": 9.43, "β": 100.67}, "vCPU_hours": 1.2, "longest_run": "Our DFT code, revPBE single point (32 atoms, 70 k-points, spin-polarised, light settings): 53 s on 16 vCPUs (AMD EPYC)"}, {"method": "RPBE", "program": "our DFT code", "values": {"volume": 16.19, "a": 4.954, "b": 5.633, "c": 9.444, "β": 100.67}, "vCPU_hours": 0.84, "longest_run": "Our DFT code, RPBE single point (16 atoms, 120 k-points, spin-polarised, light settings): 39 s on 16 vCPUs (Intel Xeon)"}], "GGAs with dispersion forces": [{"method": "BEEF-vdW", "program": "VASP 6.6.1", "values": {"volume": 16.15, "a": 4.951, "b": 5.628, "c": 9.438, "β": 100.62}}, {"method": "optB86b-vdW", "program": "VASP 6.6.1", "values": {"volume": 15.68, "a": 4.902, "b": 5.573, "c": 9.344, "β": 100.69}}, {"method": "optB88-vdW", "program": "VASP 6.6.1", "values": {"volume": 16.0, "a": 4.935, "b": 5.609, "c": 9.409, "β": 100.64}}, {"method": "PBE+D3", "program": "our DFT code", "values": {"volume": 15.45, "a": 4.877, "b": 5.546, "c": 9.297, "β": 100.69}, "vCPU_hours": 0.93, "longest_run": "Our DFT code, PBE+D3 single point (16 atoms, 140 k-points, spin-polarised, light settings): 32 s on 16 vCPUs (AMD EPYC)"}, {"method": "rev-vdW-DF2", "program": "VASP 6.6.1", "values": {"volume": 15.71, "a": 4.906, "b": 5.577, "c": 9.35, "β": 100.69}}, {"method": "revPBE+D3", "program": "our DFT code", "values": {"volume": 15.18, "a": 4.849, "b": 5.515, "c": 9.243, "β": 100.69}, "vCPU_hours": 0.82, "longest_run": "Our DFT code, revPBE+D3 single point (32 atoms, 72 k-points, spin-polarised, light settings): 31 s on 16 vCPUs (AMD EPYC)"}, {"method": "rVV10", "program": "VASP 6.6.1", "values": {"volume": 16.45, "a": 4.981, "b": 5.663, "c": 9.493, "β": 100.66}}, {"method": "vdW-DF-cx", "program": "VASP 6.6.1", "values": {"volume": 15.47, "a": 4.88, "b": 5.549, "c": 9.302, "β": 100.69}}, {"method": "vdW-DF2", "program": "VASP 6.6.1", "values": {"volume": 17.42, "a": 5.08, "b": 5.766, "c": 9.681, "β": 100.67}}, {"method": "vdW-DF3-opt2", "program": "VASP 6.6.1", "values": {"volume": 15.67, "a": 4.901, "b": 5.572, "c": 9.342, "β": 100.69}}], "meta-GGAs": [{"method": "LAK", "program": "VASP 6.6.1", "values": {"volume": 16.24, "a": 4.956, "b": 5.639, "c": 9.458, "β": 100.63}}, {"method": "MS2", "program": "VASP 6.6.1", "values": {"volume": 15.33, "a": 4.866, "b": 5.531, "c": 9.276, "β": 100.72}}, {"method": "OFR2", "program": "VASP 6.6.1", "values": {"volume": 15.47, "a": 4.88, "b": 5.548, "c": 9.304, "β": 100.68}}, {"method": "revTPSS", "program": "VASP 6.6.1", "values": {"volume": 15.39, "a": 4.872, "b": 5.54, "c": 9.286, "β": 100.69}}, {"method": "r²SCAN", "program": "our DFT code", "values": {"volume": 15.65, "a": 4.897, "b": 5.568, "c": 9.343, "β": 100.69}, "vCPU_hours": 1.1, "longest_run": "Our DFT code, r²SCAN single point (32 atoms, 84 k-points, spin-polarised, light settings): 32 s on 16 vCPUs (AMD EPYC)"}, {"method": "r²SCAN", "program": "VASP 6.6.1", "values": {"volume": 15.64, "a": 4.897, "b": 5.568, "c": 9.34, "β": 100.68}}, {"method": "r²SCAN", "program": "ABINIT 10.8.3", "values": {"volume": 15.71, "a": 4.903, "b": 5.577, "c": 9.352, "β": 100.65}}, {"method": "r²SCAN+D3", "program": "our DFT code", "values": {"volume": 15.43, "a": 4.874, "b": 5.543, "c": 9.3, "β": 100.64}, "vCPU_hours": 1.3, "longest_run": "Our DFT code, r²SCAN+D3 relaxation (16 atoms, 400 k-points, 4 steps): 45 s on 16 vCPUs (AMD EPYC)"}, {"method": "r²SCAN+D4", "program": "our DFT code", "values": {"volume": 15.54, "a": 4.886, "b": 5.555, "c": 9.321, "β": 100.69}, "vCPU_hours": 1.0, "longest_run": "Our DFT code, r²SCAN+D4 single point (32 atoms, 84 k-points, spin-polarised, light settings): 40 s on 16 vCPUs (AMD EPYC)"}, {"method": "r²SCAN+rVV10", "program": "our DFT code", "values": {"volume": 15.49, "a": 4.881, "b": 5.55, "c": 9.311, "β": 100.69}, "vCPU_hours": 1.2, "longest_run": "Our DFT code, r²SCAN+rVV10 single point (32 atoms, 84 k-points, spin-polarised, light settings): 34 s on 16 vCPUs (AMD EPYC)"}, {"method": "r²SCAN-L", "program": "VASP 6.6.1", "values": {"volume": 15.96, "a": 4.929, "b": 5.605, "c": 9.403, "β": 100.61}}, {"method": "SCAN", "program": "VASP 6.6.1", "values": {"volume": 15.34, "a": 4.871, "b": 5.523, "c": 9.288, "β": 100.84}}], "hybrid functionals": [{"method": "B3LYP", "program": "our DFT code", "values": {"volume": 16.23, "a": 4.957, "b": 5.633, "c": 9.466, "β": 100.7}, "vCPU_hours": 29, "longest_run": "Our DFT code, B3LYP relaxation (16 atoms, 60 k-points, 8 steps): 29 min on 16 vCPUs (AMD EPYC)"}, {"method": "HSE06", "program": "our DFT code", "values": {"volume": 15.46, "a": 4.877, "b": 5.548, "c": 9.306, "β": 100.74}, "vCPU_hours": 15, "longest_run": "Our DFT code, HSE06 relaxation (16 atoms, 60 k-points, 6 steps): 28 min on 16 vCPUs (Intel Xeon)"}, {"method": "HSE06", "program": "VASP 6.6.1", "values": {"volume": 15.45, "a": 4.891, "b": 5.518, "c": 9.328, "β": 100.94}}, {"method": "HSE06+D3", "program": "our DFT code", "values": {"volume": 14.87, "a": 4.815, "b": 5.476, "c": 9.183, "β": 100.75}, "vCPU_hours": 8.6, "longest_run": "Our DFT code, HSE06+D3 relaxation (16 atoms, 60 k-points, 6 steps): 12 min on 16 vCPUs (AMD EPYC)"}, {"method": "HSEsol", "program": "our DFT code", "values": {"volume": 15.15, "a": 4.845, "b": 5.51, "c": 9.242, "β": 100.75}, "vCPU_hours": 9.8, "longest_run": "Our DFT code, HSEsol relaxation (16 atoms, 60 k-points, 6 steps): 12 min on 16 vCPUs (AMD EPYC)"}, {"method": "PBE0", "program": "our DFT code", "values": {"volume": 15.48, "a": 4.881, "b": 5.548, "c": 9.312, "β": 100.74}, "vCPU_hours": 16, "longest_run": "Our DFT code, PBE0 single point (16 atoms, 60 k-points, spin-polarised): 15 min on 32 vCPUs (Intel Xeon)"}, {"method": "r²SCAN0", "program": "our DFT code", "values": {"volume": 15.33, "a": 4.864, "b": 5.529, "c": 9.284, "β": 100.75}, "vCPU_hours": 17, "longest_run": "Our DFT code, r²SCAN0 single point (16 atoms, 60 k-points, spin-polarised): 14 min on 32 vCPUs (Intel Xeon)"}, {"method": "r²SCANh", "program": "our DFT code", "values": {"volume": 15.51, "a": 4.879, "b": 5.554, "c": 9.32, "β": 100.71}, "vCPU_hours": 14, "longest_run": "Our DFT code, r²SCANh relaxation (16 atoms, 60 k-points, 6 steps): 33 min on 16 vCPUs (Intel Xeon)"}]}}